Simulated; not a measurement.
{"formula": "Ba5In2Sn", "space_group": "I4/mcm", "property": "plasma frequency and Fermi velocity", "method": {"name": "r²SCAN", "program": "The DFT code and BoltzTraP2 26.3.1", "known_error": "In our tests on 28 metals, its plasma frequencies missed the measured ones by 13% in the median and were mostly too high, most of all in the magnets Fe and FeSn, at 1.7 and 2.6 times the measured."}, "notes": ["BoltzTraP2 interpolated the bands from 210 irreducible k-points. The sums over the Fermi surface are at 300 K, without spin–orbit coupling. The plasma frequency is Drude's, unscreened. All electrons are taken to have one mean free path λ, which isn't calculated. Correlations that make electrons heavier are left out.", "These are the figures of the magnetic order that is given, and can change much with that order."], "caution": "The crystal's structure or ground state is in some doubt; see the notes after the results.", "structure": {"cell": {"a": 9.097, "c": 17.266}, "sites": [["Ba", "4c", 0, 0, 0], ["Ba", "16l", 0.1821, 0.6821, 0.1459], ["In", "8h", 0.3902, 0.8902, 0], ["Sn", "4a", 0, 0, 0.25]], "relaxed_in": "r²SCAN", "starting_structure": "a calculated one from the Alexandria database"}, "values": {"plasma_frequency_eV": 1.63, "rms_fermi_velocity_1e5_m_per_s": 3.08, "resistivity_times_mean_free_path_1e-16_ohm_m2": 61.5, "lowest_plasma_frequency_eV": 0.94, "highest_plasma_frequency_eV": 1.88, "resistivity_times_mean_free_path_along_best_axis_1e-16_ohm_m2": 46.4, "resistivity_times_mean_free_path_along_worst_axis_1e-16_ohm_m2": 175, "spin_polarisation_of_current_percent": 43}, "ground_state": {"method": "r²SCAN", "program": "dft", "energy_above_hull_meV_per_atom": 29, "magnetic_order": "ferromagnetic", "kind_of_order_is_decided_in_this_method": false}, "notes_on_the_results": {"notes": ["The plasma frequency is 1.88 eV in the ab plane and 0.94 along c, with a root mean square of 1.63.", "The resistivity times λ is 46.4 × 10⁻¹⁶ Ω m² in the ab plane and 175 along c, with a harmonic mean of 61.5.", "The mean plasma frequency is 1.38 eV for the majority spin and 0.87 eV for the minority spin, which add in squares. In these sums the two spins have 0.39 and 0.09 states per eV and atom, with root-mean-square velocities of 2.90 and 3.73 × 10⁵ m/s. With one relaxation time, the current's spin polarisation is 43%, in favour of the majority spin.", "The remaining notes are on the crystal's structure and ground state.", "The magnetic order is undecided, since the lowest states are too close to rank with confidence. DFT often gives a metal weak moments that the real one lacks, so this one's may not be real."]}, "run_times": {"this_property": ["r²SCAN single point with band energies, 7 runs (16 atoms, 147 k-points, spin-polarised): from 31 s (bands at 18 k-points) to 2.9 min (bands at 320 k-points) on 16 vCPUs (AMD EPYC), summing to 13 min.", "BoltzTraP2, band interpolation and Boltzmann transport, 4 runs (16 atoms): from 3 s (18 bands, 18 irreducible k-points) to 4 s (19 bands, 210 irreducible k-points) on 4 vCPUs, summing to 14 s.", "Together these used 3.4 vCPU-hours."]}}